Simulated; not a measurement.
{"conductor": "Cu (fcc)", "boundary": "Σ5 (430)/(100)[001] asymmetric tilt boundary", "disorientation_deg": 36.9, "series": ["The resistance of grain boundaries in Cu (fcc): the misorientation of the (310) twin, on other planes through [001]", "The resistance of the Σ5 (430)/(100)[001] asymmetric tilt boundary in cubic conductors"], "method": "Landauer transmission at zero bias between two semi-infinite perfect crystals, from plane-wave PAW DFT in our DFT code, in r²SCAN, PBEsol and LAK (the meta-GGA of Lebeda, Aschebrock and Kümmel), all on one structure. The junction's potential comes from a slab of 271 atoms, with about 15 Å or more of each crystal, k-points that span 38 Å or more, a Gaussian smearing of 0.1 eV and no search for lower electronic states. In r²SCAN and PBEsol the program then solved that slab again with Fermi–Dirac occupations at 300 K, on k-points that it chose for an error of 1% in the resistance (288 inequivalent ones in r²SCAN, where the table of runs counts the first run's). Each crystal's potential comes from a bulk run of its own. The plane waves fade out smoothly around 450 eV in r²SCAN, 360 eV in PBEsol and 570 eV in LAK. The conductance per area, G, is averaged over the electrons' energies at 300 K, with the atoms at rest, and is summed over 553 inequivalent k-points in r²SCAN, which the program refined. With G₁ and G₂ the perfect crystals' ballistic conductances, the specific resistance is 1/G − (1/G₁ + 1/G₂)/2, a formula that takes the arriving electrons' directions to be randomised. 1 fΩ m² is 10⁻¹⁵ Ω m². In LAK we left out the program's second self-consistent run, at 300 K and on refined k-points.", "structure_found_by": "The clean boundary is flat, ordered and at 0 K. 1,860 trials on interatomic potentials, ranked by the learned potential PET-MAD, proposed its forms. r²SCAN relaxed the best in a periodic bicrystal, whose boundaries are about 13 Å apart, and this is the lowest that ended soundly, or the simplest that ties with it. It was then set between two perfect crystals at r²SCAN's lattice, which were held at the offset of that bicrystal's grains, and r²SCAN relaxed the 19 Å between them again, in a slab with about 7 Å or more of each.", "tests": "On 15 ordered grain boundaries in 11 conductors, 25 Å of each crystal in the slab changed the resistance by at most 0.5%. Relaxing a region about 10 Å thicker around each of those boundaries changed its resistance by at most 2%. As a second code, SIESTA with TBtrans repeated 200 of our smaller ordered boundaries in PBEsol, on the same structures and by the same formula. Of those, 95 had a guest, and 183 were drawn at random. It gave no result on 2 more. Our DFT code's whole resistance differed from SIESTA's by a median 1.3%, and by at most 20%.", "lab_check": "This method missed its lab check. As a share of what measured polycrystals show for each boundary crossed, which is itself uncertain by up to twofold, the median resistance of clean coincidence boundaries was about 90% in Al, 20% in Cu and 20% in Ni. Against less certain measurements it was about 50% in Au and 80% in Mo. Aluminium's coherent twin resisted 9 times as much as in its one measurement, in each of two programs. Earlier studies by this method missed too, as real boundaries in bulk metals resisted more than the calculated ones.", "results": {"r²SCAN": {"specific_resistance_fOhm_m2": 0.213, "conductance_per_fOhm_m2": 0.9148, "perfect_crystal's_ballistic_conductance_per_fOhm_m2": {"lower grain": 1.17, "upper grain": 1.11}, "percent_of_channels_reflected": {"lower grain": 21.7, "upper grain": 17.3}, "percent_that_must_reflect_for_want_of_a_channel_at_the_same_wavevector_of_this_cell": {"lower grain": 6.0, "upper grain": 1.0}, "program's_estimate_of_the_k_sum's_error_in_the_conductance_percent": 0.5}, "PBEsol": {"specific_resistance_fOhm_m2": 0.213, "conductance_per_fOhm_m2": 0.9167, "perfect_crystal's_ballistic_conductance_per_fOhm_m2": {"lower grain": 1.17, "upper grain": 1.11}, "percent_of_channels_reflected": {"lower grain": 21.6, "upper grain": 17.4}, "percent_that_must_reflect_for_want_of_a_channel_at_the_same_wavevector_of_this_cell": {"lower grain": 6.0, "upper grain": 1.0}, "program's_estimate_of_the_k_sum's_error_in_the_conductance_percent": 0.5}, "LAK": {"specific_resistance_fOhm_m2": 0.219, "conductance_per_fOhm_m2": 0.9085, "perfect_crystal's_ballistic_conductance_per_fOhm_m2": {"lower grain": 1.17, "upper grain": 1.1}, "percent_of_channels_reflected": {"lower grain": 22.1, "upper grain": 17.7}, "percent_that_must_reflect_for_want_of_a_channel_at_the_same_wavevector_of_this_cell": {"lower grain": 6.0, "upper grain": 1.0}, "program's_estimate_of_the_k_sum's_error_in_the_conductance_percent": 0.4}}, "range_across_methods_as_percent_of_their_mean": 2.7, "resistivity_that_one_such_boundary_across_a_line_every_10_nm_would_add_uOhm_cm": {"r²SCAN": 2.13, "PBEsol": 2.13, "LAK": 2.19}, "the_boundary": {"about": "In r²SCAN, for the clean boundary in the periodic bicrystal. A bond joins atoms within 3.05 Å. An atom is disturbed if its neighbours lie, as a root mean square, over a tenth of the shortest bond from their places in either grain.", "lattice_constants_A": [3.576, 3.576, 3.576], "energy_J_m2": 1.014, "excess_volume_A3_per_A2": 0.31, "repeat's_area_A2": 63.9, "the_boundary's_plane_is": "no mirror or glide plane", "disturbed_atoms_per_nm2": 40.7, "net_bonds_missing_per_nm2": 21.9, "shortest_distances_A": {"bicrystal": {"Cu–Cu": 2.32}, "bulk": {"Cu–Cu": 2.53}}}, "its_electrons": {"method": "r²SCAN", "percent_reflected_at_0.15_eV_below_the_Fermi_level_at_it_and_0.15_eV_above": [18, 20, 21], "least_and_most_Bader_charge_e": {"between_the_crystals": {"Cu": [-0.1, 0.08]}, "in_the_lower_crystal": {"Cu": 0.0}}}, "structure": {"repeat_in_the_plane_A": [[7.1513, 0.0, 0.0], [1.7878, 8.9391, 0.0]], "lower_crystal": {"fills_the_heights_below_A": 3.243, "vectors_A": [[-3.5757, 0.0, 0.0], [1.7878, -8.9391, 0.0], [0.0, 2.503, 0.3576]], "atoms_A": [["Cu", 4.47, 4.47, 6.282]]}, "atoms_between_A": [["Cu", 0.893, 2.323, 3.417], ["Cu", 4.471, 2.322, 3.418], ["Cu", 8.044, 4.828, 3.772], ["Cu", 4.471, 4.828, 3.772], ["Cu", 8.045, 7.328, 4.145], ["Cu", 4.47, 7.328, 4.146], ["Cu", 6.258, 0.89, 4.496], ["Cu", 2.682, 0.892, 4.497], ["Cu", 6.258, 3.398, 4.847], ["Cu", 2.682, 3.399, 4.839], ["Cu", 6.257, 5.903, 5.21], ["Cu", 2.682, 5.9, 5.21], ["Cu", 6.256, 8.399, 5.574], ["Cu", 2.684, 8.398, 5.575], ["Cu", 4.473, 1.965, 5.915], ["Cu", 0.891, 1.966, 5.915], ["Cu", 4.473, 4.474, 6.269], ["Cu", 0.891, 4.474, 6.269], ["Cu", 8.047, 6.969, 6.657], ["Cu", 4.469, 6.971, 6.66], ["Cu", 6.259, 0.526, 6.999], ["Cu", 2.681, 0.535, 7.005], ["Cu", 2.683, 3.044, 7.319], ["Cu", 6.258, 3.04, 7.352], ["Cu", 2.684, 5.546, 7.72], ["Cu", 6.256, 5.553, 7.72], ["Cu", 6.259, 8.042, 8.089], ["Cu", 2.681, 8.037, 8.091], ["Cu", 0.879, 1.602, 8.406], ["Cu", 4.486, 1.602, 8.406], ["Cu", 0.882, 4.122, 8.751], ["Cu", 4.483, 4.123, 8.753], ["Cu", 8.042, 6.612, 9.178], ["Cu", 4.475, 6.614, 9.187], ["Cu", 2.681, 0.155, 9.519], ["Cu", 6.26, 0.162, 9.536], ["Cu", 2.685, 2.687, 9.756], ["Cu", 6.256, 2.673, 9.899], ["Cu", 2.686, 5.225, 10.226], ["Cu", 6.255, 5.199, 10.246], ["Cu", 6.264, 7.701, 10.598], ["Cu", 2.676, 7.701, 10.603], ["Cu", 0.906, 1.214, 10.858], ["Cu", 4.461, 1.208, 10.86], ["Cu", 0.925, 3.78, 11.181], ["Cu", 4.442, 3.786, 11.189], ["Cu", 8.026, 6.225, 11.731], ["Cu", 4.494, 6.229, 11.772], ["Cu", 2.689, 2.318, 12.159], ["Cu", 4.46, 8.827, 12.217], ["Cu", 6.272, 0.057, 12.274], ["Cu", 6.267, 4.49, 12.711], ["Cu", 2.675, 4.691, 12.723], ["Cu", 4.993, 2.236, 12.931], ["Cu", 7.543, 2.238, 12.937], ["Cu", 2.649, 7.339, 12.967], ["Cu", 6.295, 7.376, 12.968], ["Cu", 0.896, 0.426, 14.487], ["Cu", 4.478, 0.435, 14.494], ["Cu", 4.462, 4.087, 14.53], ["Cu", 0.909, 4.086, 14.541], ["Cu", 2.685, 2.27, 14.542], ["Cu", 4.475, 7.582, 14.578], ["Cu", 8.048, 7.593, 14.622], ["Cu", 6.262, 5.799, 14.74], ["Cu", 2.685, 5.829, 14.797], ["Cu", 6.262, 2.285, 14.867], ["Cu", 2.689, 0.464, 16.34], ["Cu", 6.251, 7.637, 16.399], ["Cu", 6.26, 0.438, 16.404], ["Cu", 0.954, 2.237, 16.402], ["Cu", 4.419, 2.241, 16.402], ["Cu", 2.687, 4.017, 16.409], ["Cu", 2.697, 7.656, 16.416], ["Cu", 4.479, 5.827, 16.453], ["Cu", 8.044, 5.831, 16.458], ["Cu", 6.262, 4.062, 16.465], ["Cu", 6.262, 2.241, 18.176], ["Cu", 0.908, 0.471, 18.199], ["Cu", 4.466, 0.465, 18.193], ["Cu", 4.475, 7.634, 18.202], ["Cu", 2.689, 5.833, 18.206], ["Cu", 8.05, 7.627, 18.207], ["Cu", 0.908, 4.031, 18.21], ["Cu", 4.466, 4.03, 18.211], ["Cu", 2.688, 2.239, 18.212], ["Cu", 6.26, 5.843, 18.224], ["Cu", 6.263, 7.624, 19.997], ["Cu", 8.053, 5.83, 19.993], ["Cu", 2.688, 4.038, 19.993], ["Cu", 4.48, 2.248, 19.993], ["Cu", 6.263, 0.47, 19.987], ["Cu", 2.687, 7.621, 19.993], ["Cu", 4.473, 5.831, 19.993], ["Cu", 6.263, 4.035, 19.984], ["Cu", 0.895, 2.251, 19.994], ["Cu", 2.688, 0.467, 19.997], ["Cu", 4.477, 0.467, 21.784], ["Cu", 8.052, 7.618, 21.782], ["Cu", 2.688, 5.829, 21.783], ["Cu", 4.477, 4.041, 21.78], ["Cu", 6.264, 2.254, 21.784], ["Cu", 0.899, 0.467, 21.782], ["Cu", 4.475, 7.617, 21.784], ["Cu", 6.264, 5.828, 21.781], ["Cu", 0.899, 4.042, 21.78], ["Cu", 2.688, 2.254, 21.784]], "upper_crystal": {"fills_the_heights_above_A": 22.678, "vectors_A": [[-1.7878, -1.7878, 0.0], [1.7878, -1.7878, 0.0], [0.0, 1.7878, 1.7878]], "atoms_A": [["Cu", -0.887, 5.829, 18.208]]}}, "run_times": ["r²SCAN relaxation between two leads, in our DFT code (187 atoms): 24 s on one H200.", "r²SCAN transmission in our DFT code (271 atoms): 7,079 s on one H200.", "PBEsol transmission in our DFT code (271 atoms): 4,161 s on one H200.", "transmission in our DFT code, with no result as it passed its time limit: 7,204 s on one H200.", "LAK transmission in our DFT code, in which at least one calculation stopped for want of memory (271 atoms): 774 s on 32 vCPUs (AMD EPYC).", "LAK transmission in our DFT code (271 atoms): 413 s on one H200."]}